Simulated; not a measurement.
{"formula": "K4BeO3", "space_group": "P-1", "property": "spin–orbit splittings at the band edges", "method": {"name": "r²SCAN with spin–orbit coupling", "program": "dft", "known_error": "In our tests on 11 semiconductors with no atom heavier than tellurium, r²SCAN's split-off energies were typically 5% under the measured ones (in Carrier and Wei, arXiv:cond-mat/0403409), while its gaps are usually too narrow, and its spin splittings have had only one test against measurement (Sakano et al., arXiv:1205.3005)."}, "notes": ["The bands, and so the gap, were made self-consistent with spin–orbit coupling, with no atom moved.", "The crystal has an inversion, which with time reversal keeps every level twofold, so no band's spins are split.", "Coordinates of k are in the reciprocal axes of the conventional cell.", "The remaining notes are on the crystal's structure and ground state.", "The gap in r²SCAN is typically 20 to 30% too narrow, by our tests."], "values": {"r²SCAN_gap_without_the_coupling_eV": 2.57, "r²SCAN_gap_with_the_coupling_eV": 2.57, "valence_top_at": "near k = (0.37, 0.33, 0.29)", "conduction_bottom_at": "Γ", "valence_spin_splitting_meV": 0, "valence_spin_splitting_coefficient_α_eV_Å": 0, "conduction_spin_splitting_meV": 0, "conduction_spin_splitting_coefficient_α_eV_Å": 0}, "structure": {"cell": {"a": 6.316, "b": 6.348, "c": 8.274, "alpha": 70.65, "beta": 78.26, "gamma": 64.83}, "sites": [["K", "2i", 0.1394, 0.2957, 0.1364], ["K", "2i", 0.2614, 0.9664, 0.6071], ["K", "2i", 0.2808, 0.5565, 0.4011], ["K", "2i", 0.2996, 0.8015, 0.0033], ["Be", "2i", 0.3113, 0.3034, 0.7663], ["O", "2i", 0.0699, 0.2751, 0.7963], ["O", "2i", 0.3266, 0.5256, 0.8009], ["O", "2i", 0.4617, 0.8868, 0.303]], "relaxed_in": "r²SCAN", "starting_structure": "a guess, made by putting other elements into another crystal's structure, and relaxing or resizing it with learned potentials"}, "ground_state": {"method": "r²SCAN", "program": "dft", "energy_above_hull_meV_per_atom": 0, "magnetic_order": "none"}, "notes_on_the_results": {"notes": ["Without the coupling, neither edge is a threefold level that lies clear of the other bands, so no split-off energy is given."]}, "run_times": {"this_property": ["r²SCAN+SOC single point with band energies (16 atoms, 32 k-points, with a search for the band edges over many further k-points): 10 s on 16 vCPUs (AMD EPYC)."]}}